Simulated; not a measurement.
{"material": "amorphous SiO₂/largely crystalline HfO₂ with an oxide layer of 75% Eu and 25% Rb", "family": "dipole layers between amorphous silica and largely crystalline hafnia", "design": {"dopant": "Rb", "codopant": "Eu", "share": 75}, "added_cations_1e14_per_cm2": {"Eu": 5.44, "Rb": 1.81}, "method": "Learned potentials made this structure. NEP89 quenched the two films, and PET-MAD relaxed them, and then, with every mass set to 25 u, melted the middle of the stack at 5000 K, held it at 3200 K for 4.5 ps, cooled it to 1400 K in 9 ps and then to 100 K, and relaxed it. r²SCAN in VASP at 420 eV (PAW, Γ point, dipole correction) then relaxed it for up to 12 steps, towards 0.12 eV/Å. Atoms tagged 0 stayed where the potentials put them, and those tagged 2 moved as one body. A threshold shift is the vacuum step of a blank, which is the same stack with a layer of HfO₂, less this stack's. The learned potential is poor for open 4f shells, so it melted Y in place of Eu, and only the DFT relaxation tells the two apart. There Eu is trivalent, with its 4f electrons held in the core, so their levels are left out of the gap. Our DFT code has no PAW file of Eu, Gd or Yb with 4f in the core, so VASP calculated these cells. The undoped ones are our DFT code's.", "check_against_measurements": "This method missed its check: for six elements, differences between mean shifts were 0.32 V off, where 0.25 was allowed and predicting no change gives 0.44. That supports a large change's direction, and not its size. The other quantities are unchecked. No measured shift was compared for Eu. No measured shift was compared for Rb.", "limits": "There is no silicon channel, gate metal or fixed charge, and the layer was put at the interface by hand. The potentials have no explicit long-range electrostatics. PET-MAD's energies favour large dipoles more than r²SCAN's do, so it probably exaggerates differences between layers. The slab's free faces can set its gap. The melt's height is fixed by an assumed volume for each oxide, which the added thickness mostly repeats.", "note": "This is one small glass. Its step scatters from glass to glass by 0.6 to 1.2 V, depending on the layer, so only the mean of many is a prediction. A state's shares are of its weight inside VASP's PAW spheres, and another division would give other shares.", "zero_of_the_shifts": "The blank only adds HfO₂ to HfO₂, which should shift nothing, yet its vacuum step lies 0.26 ± 0.05 V from that of the stack with no layer, for an unknown cause. So the zero of these shifts is unsure by about that much, and those from the blank were mostly more negative than the measured ones.", "threshold_shift_of_all_cells_V": {"mean": -0.809, "standard_error": 0.083, "cells": 127, "mean_from_the_stack_with_no_layer": -0.547}, "r2SCAN": {"vacuum_step_hafnia_less_silica_eV": -0.059, "slab_gap_eV": 4.046, "highest_filled_state_shares": {"O": 0.95, "Si": 0.0, "Hf": 0.05, "Eu": 0.0, "Rb": 0.0}, "lowest_empty_state_shares": {"O": 0.43, "Si": 0.29, "Hf": 0.02, "Eu": 0.23, "Rb": 0.02}, "threshold_shift_V": -1.56, "largest_force_left_eV_per_angstrom": 0.083, "dopants": {"Eu": {"effective_coordination_number": 5.5, "oxygen_bond_angstrom": 2.318, "share_of_its_oxygens_on_Si": 0.5, "share_of_its_oxygens_on_Hf": 0.5}, "Rb": {"effective_coordination_number": 6.62, "oxygen_bond_angstrom": 3.094, "share_of_its_oxygens_on_Si": 0.8, "share_of_its_oxygens_on_Hf": 0.4}}, "Si_O_Si_bridges": 40, "oxygens_on_one_Si": 16, "O_O_bonds": 0}, "structure_from_the_learned_potentials": {"cell_angstrom": [10.5, 10.5, 30.0], "elements": "O O O O O O Si Si O Si Si O Si Si O O O Si O O O O O Si O Si O O O O O O Si O O Si Si Si O Si O O O O Si O O O Si O O Si Si Si O Si O O O Si O Si O O O Si O O O Si O O O Hf O Hf O O Hf O O O O O Hf Hf O O O O O O Hf O Hf O O O O Hf O O O O O O Hf Hf Hf Hf O O Hf O O O Hf Hf O O O Hf O O O Hf Hf Hf O Hf O O O Hf Hf O O Hf O O O O O Hf O Eu O Eu O Eu Rb O Eu Eu O O O O O O Rb Eu", "tags": "010010110101110000001111100001100101110110010101000011100010001111111111211221122212122212112112111122211112121122222122212122222121121112112111111111111111111111", "positions_angstrom": [[6.141, 8.973, 7.72], [0.265, 3.673, 12.586], [9.391, 1.949, 9.48], [10.166, 5.298, 6.674], [0.894, 7.76, 10.337], [6.963, 2.756, 8.832], [8.37, 3.199, 9.581], [8.941, 7.848, 17.034], [1.742, 6.793, 5.902], [4.696, 8.749, 10.829], [8.683, 5.002, 7.28], [8.714, 0.507, 11.588], [9.16, 3.657, 12.567], [3.235, 1.038, 14.11], [5.403, 3.307, 6.875], [3.148, 7.397, 8.079], [1.824, 9.548, 8.403], [3.17, 6.574, 6.674], [3.683, 3.306, 8.852], [4.172, 9.455, 9.469], [5.724, 9.918, 11.346], [6.479, 1.428, 12.746], [9.037, 6.944, 11.215], [3.847, 3.302, 10.494], [5.357, 7.366, 10.349], [0.199, 6.823, 6.424], [8.494, 9.266, 6.996], [4.538, 7.1, 5.946], [6.724, 8.22, 5.425], [4.848, 2.053, 10.797], [2.346, 4.783, 13.771], [7.877, 6.436, 7.058], [0.592, 8.653, 8.99], [2.504, 3.215, 11.393], [10.077, 9.801, 9.473], [9.016, 0.421, 9.98], [10.466, 7.535, 11.662], [5.249, 0.886, 11.846], [7.638, 0.006, 9.234], [7.909, 6.296, 12.215], [4.476, 1.273, 15.105], [3.407, 5.007, 6.926], [8.854, 4.558, 8.853], [0.617, 6.671, 12.872], [5.357, 8.448, 6.363], [8.594, 5.079, 13.117], [4.016, 9.436, 6.705], [3.9, 0.628, 12.689], [8.147, 7.855, 6.214], [7.968, 3.675, 6.594], [6.979, 1.038, 6.887], [7.304, 10.127, 7.708], [1.582, 2.676, 16.978], [5.502, 5.777, 10.324], [8.208, 0.035, 14.255], [4.506, 4.257, 7.841], [0.11, 7.644, 7.826], [5.345, 5.358, 8.755], [7.484, 7.43, 13.268], [3.329, 9.028, 8.153], [9.567, 7.525, 5.446], [6.842, 2.643, 7.222], [8.375, 3.445, 11.17], [3.192, 2.828, 16.793], [3.694, 8.366, 12.005], [8.039, 1.033, 12.993], [4.472, 4.728, 11.026], [1.658, 8.155, 18.75], [6.838, 5.59, 11.229], [1.876, 3.544, 12.875], [10.44, 8.967, 12.503], [2.21, 2.252, 13.822], [10.368, 3.609, 24.574], [3.369, 9.319, 19.238], [1.467, 0.052, 18.995], [10.366, 10.299, 23.048], [5.117, 9.181, 22.761], [6.854, 5.42, 20.965], [5.22, 6.648, 20.339], [5.116, 6.459, 22.562], [5.117, 3.93, 22.752], [6.865, 3.61, 24.571], [1.629, 2.721, 18.69], [8.616, 9.184, 22.755], [5.114, 1.473, 20.536], [6.867, 5.048, 23.042], [10.369, 6.415, 24.513], [10.364, 1.166, 24.525], [5.086, 0.165, 19.026], [1.616, 9.18, 22.756], [10.422, 7.83, 20.813], [3.446, 5.289, 20.888], [1.616, 7.707, 24.145], [0.726, 1.354, 16.549], [3.37, 4.056, 19.252], [8.618, 3.934, 22.759], [9.364, 6.88, 15.791], [3.27, 2.614, 20.695], [7.368, 8.144, 17.177], [6.678, 9.317, 18.793], [5.124, 1.208, 22.564], [8.617, 6.462, 22.559], [3.364, 8.855, 24.575], [6.857, 0.079, 20.85], [5.15, 5.163, 18.88], [7.089, 7.834, 20.174], [4.881, 1.34, 17.117], [1.617, 2.46, 24.15], [8.592, 6.471, 20.4], [5.116, 7.708, 24.148], [0.708, 4.02, 16.592], [6.881, 2.604, 20.39], [10.369, 5.046, 23.042], [3.367, 6.413, 24.517], [1.621, 6.457, 22.559], [10.365, 8.857, 24.572], [3.367, 10.294, 23.047], [10.437, 9.189, 19.418], [6.866, 6.416, 24.516], [6.867, 8.858, 24.574], [8.618, 1.214, 22.564], [1.527, 1.474, 20.457], [1.619, 3.927, 22.755], [5.005, 8.114, 18.789], [3.368, 3.607, 24.572], [3.368, 5.045, 23.042], [8.616, 7.712, 24.144], [5.118, 2.462, 24.146], [3.369, 1.165, 24.517], [8.591, 1.356, 20.384], [1.613, 1.207, 22.567], [3.394, 7.781, 20.647], [6.552, 2.806, 16.891], [6.867, 10.3, 23.049], [6.811, 3.731, 18.673], [10.311, 0.051, 20.948], [4.884, 2.633, 18.792], [8.617, 2.461, 24.151], [9.472, 7.507, 18.529], [8.659, 2.443, 18.514], [6.871, 1.167, 24.524], [10.355, 5.321, 20.823], [1.794, 5.327, 18.923], [1.67, 6.68, 20.414], [2.324, 10.263, 14.523], [8.521, 1.035, 16.818], [8.716, 2.426, 13.525], [10.313, 4.097, 18.945], [3.524, 10.146, 17.229], [0.813, 5.761, 15.045], [5.476, 8.833, 15.108], [1.666, 7.734, 15.299], [2.062, 8.472, 13.29], [1.552, 9.725, 16.527], [8.678, 10.313, 18.885], [6.584, 0.141, 17.042], [3.343, 0.065, 20.893], [9.69, 9.3, 16.536], [10.302, 2.53, 20.565], [8.32, 5.11, 18.841], [5.106, 4.1, 14.656], [9.085, 8.561, 14.211]]}, "structure_after_r2SCAN": {"cell_angstrom": [10.5, 10.5, 30.0], "elements": "O O O O O O Si Si O Si Si O Si Si O O O Si O O O O O Si O Si O O O O O O Si O O Si Si Si O Si O O O O Si O O O Si O O Si Si Si O Si O O O Si O Si O O O Si O O O Si O O O Hf O Hf O O Hf O O O O O Hf Hf O O O O O O Hf O Hf O O O O Hf O O O O O O Hf Hf Hf Hf O O Hf O O O Hf Hf O O O Hf O O O Hf Hf Hf O Hf O O O Hf Hf O O Hf O O O O O Hf O Eu O Eu O Eu Rb O Eu Eu O O O O O O Rb Eu", "tags": "010010110101110000001111100001100101110110010101000011100010001111111111211221122212122212112112111122211112121122222122212122222121121112112111111111111111111111", "positions_angstrom": [[6.141, 8.973, 7.72], [0.2, 3.637, 12.612], [9.391, 1.949, 9.48], [10.166, 5.298, 6.674], [0.872, 7.708, 10.29], [6.963, 2.756, 8.832], [8.368, 3.198, 9.578], [8.646, 7.708, 16.964], [1.742, 6.793, 5.902], [4.786, 8.742, 10.799], [8.683, 5.002, 7.28], [8.693, 0.529, 11.586], [9.1, 3.637, 12.566], [3.14, 0.92, 13.944], [5.403, 3.307, 6.875], [3.148, 7.397, 8.079], [1.824, 9.548, 8.403], [3.17, 6.574, 6.674], [3.683, 3.306, 8.852], [4.172, 9.455, 9.469], [5.763, 9.974, 11.261], [6.414, 1.434, 12.722], [8.896, 6.825, 11.062], [3.786, 3.356, 10.484], [5.506, 7.4, 10.254], [0.199, 6.823, 6.424], [8.494, 9.266, 6.996], [4.538, 7.1, 5.946], [6.724, 8.22, 5.425], [4.856, 2.178, 10.83], [2.32, 4.74, 13.682], [7.877, 6.436, 7.058], [0.592, 8.653, 8.99], [2.406, 3.205, 11.302], [10.077, 9.801, 9.473], [9.014, 0.422, 9.986], [10.324, 7.417, 11.522], [5.204, 0.907, 11.781], [7.638, 0.006, 9.234], [7.819, 6.243, 12.168], [4.42, 1.077, 14.899], [3.407, 5.007, 6.926], [8.854, 4.558, 8.853], [0.512, 6.497, 12.64], [5.357, 8.448, 6.363], [8.564, 5.077, 13.109], [4.016, 9.436, 6.705], [3.794, 0.575, 12.485], [8.147, 7.855, 6.214], [7.968, 3.675, 6.594], [6.979, 1.038, 6.887], [7.304, 10.127, 7.708], [1.299, 2.511, 16.787], [5.445, 5.798, 10.321], [8.13, 0.022, 14.22], [4.506, 4.257, 7.841], [0.11, 7.644, 7.826], [5.345, 5.358, 8.755], [7.394, 7.405, 13.173], [3.329, 9.028, 8.153], [9.567, 7.525, 5.446], [6.842, 2.643, 7.222], [8.34, 3.443, 11.16], [2.87, 2.428, 16.45], [3.859, 8.256, 12.0], [7.968, 1.029, 12.974], [4.298, 4.841, 10.973], [1.378, 8.129, 18.555], [6.694, 5.467, 11.304], [1.829, 3.496, 12.811], [10.287, 8.839, 12.353], [2.142, 2.162, 13.674], [10.082, 3.618, 24.357], [3.1, 9.284, 19.077], [1.216, 0.018, 18.812], [10.08, 10.309, 22.832], [4.831, 9.191, 22.544], [6.559, 5.403, 20.769], [4.948, 6.636, 20.158], [4.83, 6.469, 22.345], [4.831, 3.939, 22.535], [6.579, 3.62, 24.355], [1.422, 2.675, 18.476], [8.33, 9.194, 22.539], [4.802, 1.486, 20.337], [6.581, 5.058, 22.825], [10.083, 6.425, 24.297], [10.078, 1.176, 24.309], [4.78, 0.158, 18.858], [1.33, 9.189, 22.54], [10.19, 7.86, 20.653], [3.163, 5.293, 20.707], [1.33, 7.717, 23.929], [0.329, 1.247, 16.403], [3.098, 4.067, 19.119], [8.332, 3.944, 22.543], [9.084, 6.724, 15.739], [2.986, 2.614, 20.532], [7.091, 8.044, 17.11], [6.398, 9.325, 18.682], [4.838, 1.218, 22.348], [8.331, 6.471, 22.342], [3.078, 8.865, 24.359], [6.573, 0.069, 20.635], [4.858, 5.142, 18.712], [6.815, 7.813, 20.017], [4.617, 1.25, 16.942], [1.331, 2.47, 23.934], [8.285, 6.437, 20.216], [4.83, 7.718, 23.932], [0.498, 3.891, 16.371], [6.564, 2.578, 20.178], [10.083, 5.056, 22.826], [3.081, 6.422, 24.301], [1.335, 6.466, 22.343], [10.079, 8.866, 24.356], [3.081, 10.303, 22.831], [10.162, 9.173, 19.239], [6.58, 6.426, 24.3], [6.581, 8.867, 24.358], [8.332, 1.224, 22.348], [1.255, 1.456, 20.258], [1.333, 3.937, 22.539], [4.748, 8.105, 18.658], [3.082, 3.616, 24.356], [3.082, 5.055, 22.826], [8.33, 7.721, 23.927], [4.832, 2.472, 23.93], [3.083, 1.174, 24.3], [8.311, 1.348, 20.187], [1.327, 1.217, 22.351], [3.097, 7.764, 20.452], [6.247, 2.731, 16.692], [6.581, 10.309, 22.833], [6.502, 3.683, 18.466], [10.037, 0.062, 20.737], [4.548, 2.624, 18.567], [8.331, 2.471, 23.934], [9.214, 7.398, 18.449], [8.326, 2.426, 18.343], [6.585, 1.176, 24.308], [10.068, 5.337, 20.606], [1.548, 5.316, 18.722], [1.37, 6.681, 20.214], [2.199, 10.157, 14.318], [8.28, 0.974, 16.624], [8.619, 2.429, 13.528], [10.016, 4.09, 18.69], [3.326, 9.989, 17.046], [0.522, 5.6, 14.834], [5.267, 8.648, 15.078], [1.245, 7.692, 15.048], [1.988, 8.335, 13.057], [1.309, 9.632, 16.373], [8.403, 10.28, 18.735], [6.31, 0.036, 16.913], [3.059, 0.066, 20.699], [9.428, 9.154, 16.496], [10.036, 2.51, 20.322], [7.961, 5.088, 18.636], [5.167, 3.928, 14.338], [9.035, 8.5, 14.187]]}, "run_times": ["melt and quench of 2 cells with the learned potential PET-MAD, 64 runs (162 atoms): 2,958 to 5,435 s each on 4 vCPUs (AMD EPYC, Intel Xeon).", "r²SCAN relaxation in VASP, 127 runs (162 atoms): 1,085 to 6,194 s each on 16 vCPUs (AMD EPYC, Intel Xeon).", "HSE06 single point in VASP, 4 runs (162 atoms): 1,265 to 1,934 s each on 16 vCPUs (AMD EPYC, Intel Xeon)."]}